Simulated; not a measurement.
{"film": "borosilicate glass with four B to 15 Si", "guest": "Ag", "charge": "0", "method": "Plane-wave PAW DFT in our DFT code, at Γ, in fixed periodic cells with one added atom of the guest. Many starts were proposed by a learned potential, and r²SCAN found every structure here, with a cutoff of 330 eV, coarse grids and a held total spin. Energies are single points at those structures, with a free spin and the program's search for lower electronic states, in r²SCAN, r²SCAN+rVV10 and PBEsol at 570 eV, and in HSE06 and DD-PBE0 at 510 eV. (The cutoffs are smooth, and the program's warnings quote their upper ends, 10% higher.) Another method may prefer another site, spin or path than r²SCAN's. DD-PBE0 is PBE0 with 1/ε∞ of exact exchange, here 0.47. A full shell with a wide gap was tested for a magnetic state only in r²SCAN. There is no spin–orbit coupling, and no thermal or zero-point term. A cell's highest filled and lowest empty Kohn–Sham levels are given where they lie at the guest, shifted for its images, which can put them outside the gap.", "cells": "The film is modelled by 5 periodic cells, with no surface, which were chosen from 12 for a low energy and a wide gap. Each was built from chosen groups, with no dangling bond, by Wooten, Winer and Weaire's bond switching on our own rough springs, at a chosen 2.12 g/cm³, so its chemistry is assumed, and a deposited film has more defects. The learned potential PET-MAD-S 1.6 then relaxed each, with or without a brief anneal, and kept whichever of 40 or more local disturbances lowered it, and r²SCAN+rVV10 relaxed it to zero stress. This record uses 2 of them.", "check_against_measurements": "This film and charge haven't been checked. In the method's main check, which it missed, singly charged ions' barriers in SiO₂ and As₂Se₃ were about a quarter too low. Six looser comparisons were from 56% too low to 31% too high, and four disputed or doubtful measurements were missed by factors of 2 to 9.", "known_errors": "Cells' barriers scatter by a median 21% of their mean. A missed chain leaves a barrier too high, and a missed site too low. Searched twice as hard from another seed, 11 barriers under 2.8 eV moved by a mean of 7% (37% at worst). Higher ones are usually too high: 11 moved by a mean of 12% (39% at worst), mostly downwards. The RPA, at r²SCAN's structures, differed from 113 full shells' barriers by a mean of 4%, and VASP's r²SCAN from 14 barriers by 1%. In cells four times as large, 9 barriers at charge +1 moved by a mean of 1.4%, and 3 other saddles weren't found again. Real films have rarer and deeper traps, and other defects, than a few small cells do.", "film_alone": {"atoms_in_a_cell": {"Si": 30, "B": 8, "O": 72}, "density_g_per_cm3": 2.11, "r²SCAN_permittivity_at_Γ_as_a_median_of_three_cells": {"static": 3.62, "optical": 2.11}, "gap_at_Γ_eV": {"r²SCAN": 6.36, "r²SCAN+rVV10": 6.22, "PBEsol": 5.68, "HSE06": 7.48, "DD-PBE0": 10.54}}, "definitions": "A cell's barrier is the highest top on the lowest chain of hops found that takes the guest from its lowest site to a site at least 10 Å away, and counts from the lowest site. The search, in r²SCAN, pulled the guest from the low sites in many directions, ran elastic bands between some of them, converged the saddles that mattered, and relaxed to both sides of each. The other methods were run only at the first site and r²SCAN's one or two highest tops, so they can miss their own highest. It's that atom's own barrier, with no field and no other defect. The charge is the whole cell's, and the barrier has no correction for its images. The film's strain energy is that of its atoms as they stand, with the guest taken away, over the untouched film. Its lasting change compares the last site with the first, each emptied and relaxed. Two of the film's atoms count as bonded up to 0.33 Å over their covalent radii's sum, unless both are Si, Ge, B or P and they share two or more N, O or C neighbours. A bond is listed as broken or made only if their distance also changes by over 0.5 Å, and a metal's contacts with metals, Si or Ge aren't listed.", "this_charge's_mean_energy_over_the_stablest_at_mid-gap_eV": {"r²SCAN": 0.76, "HSE06": 0.97}, "mean_barrier_eV": {"r²SCAN": 0.39, "r²SCAN+rVV10": 0.35, "PBEsol": 0.28, "HSE06": 0.57, "DD-PBE0": 0.58}, "methods_spread_percent_of_r²SCAN's": 77, "methods_agree_on_the_cells'_order": true, "rates": {"about": "log₁₀ of the rate a second of such a move, from each method's mean barrier, with an assumed prefactor of 10¹³ a second, no field, and the film and the charge unchanged. An error of 0.2 eV is 1.5 powers of ten at 400 °C.", "100 °C": {"r²SCAN": 7.7, "r²SCAN+rVV10": 8.3, "PBEsol": 9.2, "HSE06": 5.3, "DD-PBE0": 5.2, "r²SCAN's_slowest_and_fastest_cells": [6.7, 8.8]}, "400 °C": {"r²SCAN": 10.1, "r²SCAN+rVV10": 10.4, "PBEsol": 10.9, "HSE06": 8.7, "DD-PBE0": 8.7, "r²SCAN's_slowest_and_fastest_cells": [9.5, 10.7]}}, "by_cell": {"cell 1": {"search": "147 pulls and 4 bands met 19 sites and 2 converged saddles, in 4,232 force calls, of which the last 3,616 gained little or nothing.", "barrier_eV": {"r²SCAN": 0.47, "r²SCAN+rVV10": 0.43, "PBEsol": 0.31, "HSE06": 0.69, "DD-PBE0": 0.71}, "r²SCAN": {"lowest_site": {"film's_bonds_changed": "none", "neighbours_Å": "none (the nearest is O at 3.48)", "guest's_Bader_charge_e": 0.09, "cell's_moment_μB": 1.0, "guest's_Hirshfeld_moment_μB": 0.75, "highest_filled_level": {"over_the_film's_valence_edge_eV": 3.61, "share_on_the_guest": 0.75}, "lowest_empty_level": {"over_the_film's_valence_edge_eV": 4.71, "share_on_the_guest": 0.69}, "film's_strain_energy_eV": 0.0, "atoms_within_3.6_Å_of_the_guest_xyz": "O -0.16 -2.07 -2.80; O -3.00 1.84 0.11; O -0.77 -3.50 -0.03; O -3.42 -0.53 -0.94"}, "highest_top": {"distance_from_the_lowest_site_Å": 5.1, "film's_bonds_changed_since_then": "none", "neighbours_Å": "O 2.60, B 2.66, O 2.70", "guest's_Bader_charge_e": 0.14, "cell's_moment_μB": 1.0, "guest's_Hirshfeld_moment_μB": 0.58, "highest_filled_level": {"over_the_film's_valence_edge_eV": 4.06, "share_on_the_guest": 0.58}, "lowest_empty_level": {"over_the_film's_valence_edge_eV": 4.94, "share_on_the_guest": 0.53}, "film's_strain_energy_eV": 0.23, "atoms_within_3.6_Å_of_the_guest_xyz": "O -0.23 0.94 -2.41; B 1.10 -1.46 1.93; O -0.24 -1.54 2.20; O 0.87 2.71 -0.83; O 1.85 -0.39 2.36; Si -0.25 2.49 -1.95; O 0.82 -1.50 -2.78; Si -0.27 -0.41 -3.29; O 1.73 -2.53 1.37; O -3.07 -1.12 -0.85; Si -1.26 -2.74 1.76"}, "hops": [{"top_eV": 0.47, "neighbours_at_the_top_Å": "O 2.60, B 2.66, O 2.70", "next_site_eV": 0.05, "neighbours_there_Å": "none (the nearest is O at 2.99)", "guest_moves_Å": 7.6, "film's_largest_move_Å": 0.1, "lesser_sites_passed": 1}, {"top_eV": 0.16, "top_is": "a site with next to no barrier beside it", "neighbours_at_the_top_Å": "O 2.67", "next_site_eV": 0.16, "neighbours_there_Å": "O 2.67", "guest_moves_Å": 3.3, "film's_largest_move_Å": 0.2}], "film's_bonds_changed_at_the_end": "none", "lasting_change_in_the_film_eV": 0.0}}, "cell 2": {"search": "120 pulls and 6 bands met 19 sites and 3 converged saddles, in 4,257 force calls, of which the last 3,670 gained little or nothing.", "barrier_eV": {"r²SCAN": 0.31, "r²SCAN+rVV10": 0.28, "PBEsol": 0.26, "HSE06": 0.45, "DD-PBE0": 0.44}, "r²SCAN": {"lowest_site": {"film's_bonds_changed": "none", "neighbours_Å": "none (the nearest is O at 3.05)", "guest's_Bader_charge_e": 0.09, "cell's_moment_μB": 1.0, "guest's_Hirshfeld_moment_μB": 0.73, "highest_filled_level": {"over_the_film's_valence_edge_eV": 3.52, "share_on_the_guest": 0.73}, "lowest_empty_level": {"over_the_film's_valence_edge_eV": 4.6, "share_on_the_guest": 0.67}, "film's_strain_energy_eV": 0.01, "atoms_within_3.6_Å_of_the_guest_xyz": "O 0.64 0.46 -2.94; O 2.15 2.03 -1.38; O -1.99 -2.59 0.41; O 2.65 -0.24 2.02; B -0.81 -3.24 0.18"}, "highest_top": {"distance_from_the_lowest_site_Å": 6.8, "film's_bonds_changed_since_then": "none", "neighbours_Å": "none (the nearest is O at 2.77)", "guest's_Bader_charge_e": 0.14, "cell's_moment_μB": 1.0, "guest's_Hirshfeld_moment_μB": 0.61, "highest_filled_level": {"over_the_film's_valence_edge_eV": 4.62, "share_on_the_guest": 0.6}, "lowest_empty_level": {"over_the_film's_valence_edge_eV": 5.47, "share_on_the_guest": 0.5}, "film's_strain_energy_eV": 0.05, "atoms_within_3.6_Å_of_the_guest_xyz": "O -0.23 -1.30 -2.44; O -1.14 -2.33 1.05; O 1.21 2.27 1.16; O 0.20 2.59 -1.34; O -0.92 -0.53 2.91; Si -0.49 -2.04 2.48; O 1.12 -2.13 2.34; Si 1.08 -0.66 -3.15; Si 0.92 3.29 -0.07; O 1.11 0.95 -3.13"}, "hops": [{"top_eV": 0.29, "neighbours_at_the_top_Å": "none (the nearest is O at 2.72)", "next_site_eV": 0.06, "neighbours_there_Å": "none (the nearest is O at 2.86)", "guest_moves_Å": 5.6, "film's_largest_move_Å": 0.1, "lesser_sites_passed": 3}, {"top_eV": 0.31, "neighbours_at_the_top_Å": "none (the nearest is O at 2.77)", "next_site_eV": 0.17, "neighbours_there_Å": "none (the nearest is O at 2.85)", "guest_moves_Å": 4.0, "film's_largest_move_Å": 0.2}, {"top_eV": 0.26, "top_is": "a site with next to no barrier beside it", "neighbours_at_the_top_Å": "none (the nearest is O at 2.77)", "next_site_eV": 0.26, "neighbours_there_Å": "none (the nearest is O at 2.77)", "guest_moves_Å": 2.7, "film's_largest_move_Å": 0.3}], "film's_bonds_changed_at_the_end": "none", "lasting_change_in_the_film_eV": 0.0}}}, "run_times": ["further relaxations at one charge, in r²SCAN at the searches' cutoff, in our DFT code, 2 runs (111 atoms): 118 to 143 s each on one H100.", "a stretch of the search for hops, in r²SCAN at the searches' cutoff, in our DFT code, 2 runs (111 atoms): 770 to 782 s each on one H100.", "single points in r²SCAN, with the search for lower states, in our DFT code, 4 runs (110 to 111 atoms): 89 to 694 s each on 8 vCPUs (AMD EPYC 9755).", "single points in r²SCAN, then r²SCAN+rVV10, then PBEsol, with the search for lower states, in our DFT code, 5 runs (111 atoms): 181 to 227 s each on 8 vCPUs (AMD EPYC 9755).", "single points in HSE06, then DD-PBE0, with the search for lower states, in our DFT code, 5 runs (111 atoms): 23 to 29 s each on one H100.", "relaxations of the film with the guest taken out, in r²SCAN at the searches' cutoff, in our DFT code, 2 runs (110 atoms): 205 to 219 s each on 4 vCPUs (AMD EPYC 9755)."]}